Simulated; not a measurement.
{"formula": "Ca3RhSn", "space_group": "Fmmm", "property": "plasma frequency and Fermi velocity", "method": {"name": "r²SCAN", "program": "The DFT code and BoltzTraP2 26.3.1", "known_error": "In our tests on 28 metals, its plasma frequencies missed the measured ones by 13% in the median and were mostly too high, most of all in the magnets Fe and FeSn, at 1.7 and 2.6 times the measured."}, "notes": ["BoltzTraP2 interpolated the bands from 957 irreducible k-points. The sums over the Fermi surface are at 300 K, without spin–orbit coupling. The plasma frequency is Drude's, unscreened. All electrons are taken to have one mean free path λ, which isn't calculated. Correlations that make electrons heavier are left out."], "values": {"plasma_frequency_eV": 2.74, "rms_fermi_velocity_1e5_m_per_s": 4.81, "resistivity_times_mean_free_path_1e-16_ohm_m2": 34.0, "lowest_plasma_frequency_eV": 2.21, "highest_plasma_frequency_eV": 3.29, "resistivity_times_mean_free_path_along_best_axis_1e-16_ohm_m2": 27.2, "resistivity_times_mean_free_path_along_worst_axis_1e-16_ohm_m2": 47.4}, "structure": {"cell": {"a": 6.716, "b": 9.718, "c": 16.228}, "sites": [["Ca", "8i", 0, 0, 0.1996], ["Ca", "16m", 0, 0.1966, 0.392], ["Rh", "8f", 0.25, 0.25, 0.25], ["Sn", "8g", 0.2085, 0, 0]], "relaxed_in": "r²SCAN", "starting_structure": "a calculated one from the Alexandria database"}, "ground_state": {"method": "r²SCAN", "program": "dft", "energy_above_hull_meV_per_atom": 97, "magnetic_order": "none"}, "notes_on_the_results": {"notes": ["The plasma frequency is 3.29 eV along a, 2.61 along b and 2.21 along c, with a root mean square of 2.74. On their own k-mesh, these sums have 0.33 states per eV and atom at the Fermi level.", "The resistivity times λ is 27.2 × 10⁻¹⁶ Ω m² along a, 33.0 along b and 47.4 along c, with a harmonic mean of 34.0."]}, "run_times": {"this_property": ["r²SCAN single point with band energies, 7 runs (10 atoms, 189 k-points): from 19 s (bands at 320 k-points) to 54 s (bands at 957 k-points) on 16 vCPUs, summing to 3.2 min.", "BoltzTraP2, band interpolation and Boltzmann transport, 4 runs (10 atoms, 6 bands): from 3 s (66 irreducible k-points) to 6 s (957 irreducible k-points) on 4 vCPUs (AMD EPYC), summing to 15 s.", "Together these used 52 vCPU-minutes."]}}